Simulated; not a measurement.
{"formula": "Ta2NbTe6", "space_group": "C2/m", "property": "Bader charges", "method": {"name": "r²SCAN+rVV10, with Bader's analysis of the density", "program": "our DFT code", "known_error": "In our tests on over 100 crystals, our DFT code's and VASP's mean charges of an element differed by 0.01 e in the median, and by about 0.3 e at most, in perchlorates, where our DFT code's match a calculation with all the electrons."}, "notes": ["Sites are numbered by element in the order of the structure's list, and are given only where an element's atoms differ by 0.05 e or more.", "A Bader charge is not an oxidation state: in a salt it's usually smaller, and in an alloy it also counts how the atoms share the space.", "Our own script averages the atoms' charges, and gives any maximum of the density on a bond between two like atoms of a non-metal or metalloid to those atoms.", "Electrons between the atoms, as in an electride, count as an atom's unless the density has a maximum there.", "The values leave out spin–orbit coupling."], "values": {"mean_charges_e": {"Ta": 1.28, "Nb": 1.05, "Te": -0.6}, "charges_of_unlike_sites_e": {"Te1": -0.62, "Te2": -0.56, "Te3": -0.62}, "mean_basin_volumes_Å3": {"Ta": 15.6, "Nb": 15.9, "Te": 32.3}}, "structure": {"cell": {"a": 14.806, "b": 3.68, "c": 9.479, "beta": 111.16}, "sites": [["Ta", "4i", 0.3607, 0, 0.7092], ["Nb", "2a", 0, 0, 0], ["Te", "4i", 0.0059, 0, 0.3066], ["Te", "4i", 0.2953, 0, 0.3802], ["Te", "4i", 0.3515, 0, 0.9849]], "relaxed_in": "r²SCAN+rVV10", "starting_structure": "a calculated one, made by putting other elements into a structure from the Materials Project or the Crystallography Open Database and relaxing it with the learned potential PET-OMat"}, "ground_state": {"method": "r²SCAN+rVV10", "program": "our DFT code", "energy_above_hull_meV_per_atom": 0, "magnetic_order": "none"}, "run_times": {"this_property": ["Our DFT code, r²SCAN+rVV10 single point with Bader charges (9 atoms, 441 k-points): 19 s on 16 vCPUs (AMD EPYC)."]}}